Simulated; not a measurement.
{"formula": "V8C7", "space_group": "P4_332", "property": "pair of antisites", "of": {"defect": "C and V on each other's sites", "ends_as": "another defect, in which an exchanged atom lies far from the site that it was given", "charge": 0}, "method": {"name": "r²SCAN supercell, relaxed in a fixed cell", "program": "dft", "known_error": "It wasn't checked against measurement; in seven tests a larger cell changed it by up to 0.34 eV, and may change it by more where the two atoms aren't neighbours or leave their sites."}, "notes": ["Two nearby atoms of unlike elements, from among C and V, were exchanged in a supercell of 60 atoms that repeats every 8.3 Å, and all atoms were relaxed in the fixed cell.", "An element's sites are numbered in the order in which the structure lists them."], "caution": "Some of these results are doubtful; see the notes after them.", "structure": {"cell": {"a": 8.3}, "sites": [["V", "8c", 0.3783, 0.3783, 0.3783], ["V", "24e", 0.1051, 0.1312, 0.8779], ["C", "4a", 0.125, 0.125, 0.125], ["C", "12d", 0.125, 0.3742, 0.8758], ["C", "12d", 0.125, 0.6293, 0.6207]], "relaxed_in": "r²SCAN", "starting_structure": "a calculated one from the Materials Project"}, "values": {"energy_to_exchange_two_nearby_atoms_eV": 9.02}, "ground_state": {"method": "r²SCAN", "program": "dft", "energy_above_hull_meV_per_atom": 3, "magnetic_order": "none"}, "notes_on_the_results": {"notes": ["The cheapest pair that stays exchanged is C3–V2 (3.52 Å), whose exchange takes 9.02 eV.", "The exchanged V ends 1.0 Å and the exchanged C ends 1.0 Å from the site that it was given, so the energy is that of what the swap turns into, and not of a plain pair of antisites. The distances that shorten by 0.4 Å or more, to under 3.6 Å, are 2 V–V from 3.15 to 2.43 Å, 1 V–V from 3.14 to 2.55 Å, 1 V–V from 3.24 to 2.60 Å, 3 C–V from 2.86 to 2.17 Å, 2 C–C from 2.04 to 1.48 Å, 3 V–V from 3.57 to 2.99 Å and 15 more, which may include new bonds. Besides, 1 C and 2 V move by 1.0 to 1.2 Å.", "A learned potential (PET-OMat) gave DFT its first guesses, and found no other low minimum by pushing the atoms around this pair, leaving aside any in which it goes back. Also relaxed: C3–V2 (3.61 Å) from its first guess, 0.13 eV higher; C3–V1 (3.58 Å), 0.23 eV higher; C3–V2 (3.61 Å) from a pushed guess, 0.48 eV higher; C2–V2 (3.68 Å), 1.94 eV higher; C1–V1 (3.64 Å) from its first guess, 2.29 eV higher; C1–V1 (3.64 Å) from a pushed guess, 2.37 eV higher. Part of that comparison is only on the relaxation's coarser k-points. C3–V2 (1.91 Å), C2–V2 (2.11 Å), C3–V2 (2.10 Å), C3–V1 (2.14 Å), C2–V2 (2.02 Å), C1–V2 (2.06 Å) and C2–V1 (2.05 Å) don't count, since on relaxing one of the two atoms goes back to its own site. Further pairs were relaxed only with that potential, which puts C2–V2 (3.55 Å), C2–V2 (3.70 Å), C1–V2 (3.73 Å) and C2–V1 (3.61 Å) higher, though it can misrank them. The relaxation kept any symmetry that the pair has, which may be all that stops its atoms from going back."]}, "run_times": {"this_property": ["The learned potential PET-OMat, relaxations of a supercell with an antisite pair, 2 runs (60 atoms, 8 defect positions): 58 to 59 s each on 16 vCPUs.", "r²SCAN relaxation in a fixed cell, 18 runs (60 atoms, 32 k-points): from 26 s (5 steps) to 4.8 min (spin-polarised, 7 steps) on 16 vCPUs (AMD EPYC), summing to 39 min.", "r²SCAN single point, 30 runs (60 atoms): from 38 s to 4.1 min (both of those: 32 k-points, spin-polarised) on 16 vCPUs, summing to 64 min.", "r²SCAN single point (60 atoms, 32 k-points): 40 s on 4 vCPUs (AMD EPYC).", "Together these used 28 vCPU-hours.", "Its runs, timed or not, include those on the perfect crystal."]}}